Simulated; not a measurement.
{"formula": "Ti2RhIr", "space_group": "Fm-3m", "property": "Bader charges", "method": {"name": "r²SCAN, with Bader's analysis of the density", "program": "our DFT code", "known_error": "In our tests on over 100 crystals, our DFT code's and VASP's mean charges of an element differed by 0.01 e in the median, and by about 0.3 e at most, in perchlorates, where our DFT code's match a calculation with all the electrons."}, "notes": ["A Bader charge is not an oxidation state: in a salt it's usually smaller, and in an alloy it also counts how the atoms share the space.", "Our own script averages the atoms' charges, and gives any maximum of the density on a bond between two like atoms of a non-metal or metalloid to those atoms.", "Electrons between the atoms, as in an electride, count as an atom's unless the density has a maximum there.", "The values leave out spin–orbit coupling.", "The remaining notes are on the crystal's structure and ground state.", "The magnetic orders were compared without spin–orbit coupling, which is strong on Rh, and can change which is lowest."], "caution": "The crystal's structure or ground state is in some doubt; see the notes after the results.", "structure": {"cell": {"a": 6.194}, "sites": [["Ti", "8c", 0.25, 0.25, 0.25], ["Rh", "4a", 0, 0, 0], ["Ir", "4b", 0.5, 0.5, 0.5]], "relaxed_in": "r²SCAN", "starting_structure": "a calculated one from the Materials Project"}, "values": {"mean_charges_e": {"Ti": 1.51, "Rh": -1.13, "Ir": -1.9}, "mean_basin_volumes_Å3": {"Ti": 9.2, "Rh": 18.6, "Ir": 22.5}}, "ground_state": {"method": "r²SCAN", "program": "our DFT code", "energy_above_hull_meV_per_atom": 52, "magnetic_order": "antiferromagnetic", "kind_of_order_is_decided_in_this_method": false}, "notes_on_the_results": {"notes": ["The remaining notes are on the crystal's structure and ground state.", "The crystal lies 52 meV per atom above another structure of this formula, one built by analogy with a form of Hf₂RhIr, in space group Cmcm.", "The magnetic order is undecided, since the lowest states are too close to rank with confidence. DFT often gives a metal weak moments that the real one lacks, so this one's may not be real."]}, "run_times": {"this_property": ["Our DFT code, r²SCAN single point with Bader charges (8 atoms, 2,048 k-points, spin-polarised): 41 s on 16 vCPUs (Intel Xeon)."]}}